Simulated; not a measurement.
{"formula": "C12H26Br2CaN6O8", "space_group": "P-1", "property": "effective masses", "method": {"name": "r²SCAN+rVV10 without spin–orbit coupling or phonons, as the bare bands' conductivity masses, averaged over each edge's carriers at 300 K", "program": "The DFT code and BoltzTraP2 26.3.1"}, "notes": ["A carrier's mass is the harmonic mean over directions.", "The distance to the next band is the least at one k-point, among the states within 0.1 eV of the edge.", "Values are capped at 50 mₑ. A heavier mass is only rough, and the interpolation's noise can make it far too light.", "Coordinates of k are in the reciprocal axes of the conventional cell.", "The remaining notes are on the crystal's structure and ground state.", "The gap in r²SCAN+rVV10 is typically 20 to 30% too narrow, by our tests."], "caution": "Some of these results are doubtful; see the notes after them.", "values": {"electron_mass_mₑ": 3.4, "electron_masses_by_direction_mₑ": {"at 11° from [101]": 1.9, "at 30° from a": 3.2, "at 13° from the normal to the ac plane": 14}, "electron_density_of_states_mass_mₑ": 3.1, "effective_density_of_conduction_states_at_300_K_per_cm3": 1.4e+20, "conduction_bottom_at": "Γ", "distance_to_the_next_conduction_band_eV": 0.09, "hole_mass_mₑ": 7.2, "hole_masses_by_direction_mₑ": {"along a": 2.5, "at 18° from [111]": "over 50", "at 7° from [01−1]": "over 50"}, "hole_density_of_states_mass_mₑ": 7.2, "effective_density_of_valence_states_at_300_K_per_cm3": 4.9e+20, "valence_top_at": "zone-boundary point k = (0.5, 0, 0)", "distance_to_the_next_valence_band_eV": 0.07}, "structure": {"cell": {"a": 4.792, "b": 9.822, "c": 11.774, "alpha": 94.81, "beta": 97.2, "gamma": 101.99}, "sites": [["Ca", "1a", 0, 0, 0], ["C", "2i", 0.1214, 0.3221, 0.4648], ["C", "2i", 0.1635, 0.7241, 0.7012], ["C", "2i", 0.2793, 0.8083, 0.6242], ["C", "2i", 0.4384, 0.0579, 0.8152], ["C", "2i", 0.4479, 0.0825, 0.356], ["C", "2i", 0.4794, 0.9371, 0.306], ["O", "2i", 0.2067, 0.2346, 0.0687], ["O", "2i", 0.1732, 0.0282, 0.8223], ["O", "2i", 0.2382, 0.6215, 0.9613], ["O", "2i", 0.3633, 0.9218, 0.1016], ["N", "2i", 0.0897, 0.3571, 0.3564], ["N", "2i", 0.0981, 0.7784, 0.5203], ["N", "2i", 0.1989, 0.8372, 0.3004], ["H", "2i", 0.0388, 0.8756, 0.2538], ["H", "2i", 0.079, 0.2999, 0.0601], ["H", "2i", 0.1508, 0.8202, 0.3847], ["H", "2i", 0.2309, 0.4287, 0.3213], ["H", "2i", 0.2096, 0.7422, 0.2595], ["H", "2i", 0.2941, 0.6065, 0.0415], ["H", "2i", 0.2381, 0.7161, 0.7899], ["H", "2i", 0.3006, 0.3713, 0.5305], ["H", "2i", 0.2855, 0.1149, 0.2969], ["H", "2i", 0.3977, 0.284, 0.0564], ["H", "2i", 0.2471, 0.536, 0.9146], ["H", "2i", 0.3612, 0.0706, 0.4372], ["H", "2i", 0.3582, 0.0999, 0.6386], ["Br", "2i", 0.4581, 0.4089, 0.7783]], "relaxed_in": "r²SCAN+rVV10", "starting_structure": "a measured one from the Crystallography Open Database"}, "ground_state": {"method": "r²SCAN+rVV10", "program": "dft", "energy_above_hull_meV_per_atom": 115, "magnetic_order": "none"}, "notes_on_the_results": {"notes": ["Holes, whose edge lies at the zone-boundary point k = (0.5, 0, 0): 2.50 mₑ along a, 86 at 18° from [111] and 340 at 7° from [01−1], with a harmonic mean of 7.24. Their density-of-states mass, with all bands and valleys, is 7.24 mₑ. At the edge's own wavevector, the next band lies 0.10 eV lower. Among the states within 0.1 eV of the edge, that vertical distance falls to about 0.07 eV."], "on_the_method": {"known_error": "We have no test on bands as narrow as its electrons' and holes', whose masses depend strongly on the functional, and whose real carriers often hop as small polarons."}}, "run_times": {"this_property": ["r²SCAN+rVV10 single point with band energies, 5 runs (55 atoms, 20 k-points): from 18 s (bands at 55 k-points) to 68 s (bands at 298 k-points) on 16 vCPUs (AMD EPYC), summing to 4.3 min.", "BoltzTraP2, band interpolation and Boltzmann transport (55 atoms, 7 bands, 524 irreducible k-points): 5 s on 4 vCPUs (AMD EPYC).", "Together these used 70 vCPU-minutes."]}}